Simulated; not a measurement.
{"formula": "RbBaPaSe4", "space_group": "I4mm", "property": "spin–orbit splittings at the band edges", "method": {"name": "r²SCAN with spin–orbit coupling", "program": "dft", "known_error": "In our tests on 11 semiconductors with no atom heavier than tellurium, r²SCAN's split-off energies were typically 5% under the measured ones (in Carrier and Wei, arXiv:cond-mat/0403409), while its gaps are usually too narrow, and its spin splittings have had only one test against measurement (Sakano et al., arXiv:1205.3005)."}, "notes": ["The bands, and so the gap, were made self-consistent with spin–orbit coupling, with no atom moved.", "Coordinates of k are in the reciprocal axes of the conventional cell.", "The remaining notes are on the crystal's structure and ground state.", "Few compounds of Pa have been made, so a missing competing phase is likelier than usual.", "The gap in r²SCAN+rVV10 is typically 20 to 30% too narrow, by our tests.", "With spin–orbit coupling a gap in r²SCAN+rVV10 is usually too narrow, so it needn't be nearer the real one than the gap without."], "structure": {"cell": {"a": 5.454, "c": 16.551}, "sites": [["Rb", "2a", 0, 0, 0], ["Ba", "2a", 0, 0, 0.2815], ["Pa", "2a", 0, 0, 0.6382], ["Se", "2a", 0, 0, 0.4761], ["Se", "2a", 0, 0, 0.8025], ["Se", "4b", 0, 0.5, 0.1472]], "relaxed_in": "r²SCAN+rVV10", "starting_structure": "a calculated one from the Alexandria database"}, "values": {"r²SCAN_gap_without_the_coupling_eV": 1.31, "r²SCAN_gap_with_the_coupling_eV": 1.05, "valence_top_at": "zone-boundary point k = (0.5, 0.5, 0)", "conduction_bottom_at": "zone-boundary point k = (0.5, 0.5, 0)", "valence_spin_splitting_meV": 0, "valence_spin_splitting_coefficient_α_eV_Å": 0.05, "conduction_spin_splitting_meV": 0, "conduction_spin_splitting_coefficient_α_eV_Å": "under 0.05"}, "ground_state": {"method": "r²SCAN+rVV10", "program": "dft", "energy_above_hull_meV_per_atom": 45, "magnetic_order": "none"}, "notes_on_the_results": {"notes": ["Without the coupling, neither edge is a threefold level that lies clear of the other bands, so no split-off energy is given.", "Spins at the valence edge: the band's two branches lie within 1 meV of each other. Near the zone-boundary point k = (0.5, 0.5, 0) they part by 2αk, with a linear coefficient α of 0.05 eV Å along [1 1 0], under 0.05 along [1 −1 0], and next to nothing at right angles to both. The spins circle round the point at right angles to k, in Rashba's pattern. Their component along any one axis makes up at most 81% of their squared length, with each direction of k weighted by its splitting squared. The points that are equivalent to it, or nearly, have other axes, and over them all the share is 50%. Rashba's pattern makes up 89% of the spins' squared length, with the same weights.", "Spins at the conduction edge: the band's two branches lie within 1 meV of each other. Near the zone-boundary point k = (0.5, 0.5, 0) they have no splitting that is linear in k, or one with a coefficient under 0.05 eV Å. The fit gives about 0.028, which is too small to be resolved here."]}, "run_times": {"this_property": ["r²SCAN single point, 2 runs (7 atoms): 11 s (147 k-points) and 15 s (36 k-points) on 4 vCPUs (Intel Xeon).", "r²SCAN single point with band energies, 2 runs (7 atoms, 36 k-points): 20 s (bands at 13 k-points) and 41 s (bands at 50 k-points) on 4 vCPUs (Intel Xeon).", "r²SCAN+SOC single point with band energies (7 atoms, 36 k-points, with a search for the band edges over many further k-points): 63 s on 16 vCPUs (Intel Xeon).", "Together these used 23 vCPU-minutes."]}}